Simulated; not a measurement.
{"material": "amorphous SiO₂/largely crystalline HfO₂ with an oxide layer of 75% Ge and 25% Pm", "family": "dipole layers between amorphous silica and largely crystalline hafnia", "design": {"dopant": "Ge", "codopant": "Pm", "share": 25}, "added_cations_1e14_per_cm2": {"Ge": 5.44, "Pm": 1.81}, "method": "Learned potentials made this structure. NEP89 quenched the two films, and PET-MAD relaxed them, and then, with every mass set to 25 u, melted the middle of the stack at 5000 K, held it at 3200 K for 4.5 ps, cooled it to 1400 K in 9 ps and then to 100 K, and relaxed it. r²SCAN in our DFT code at 500 eV (PAW, Γ point, dipole correction) then relaxed it for up to 12 steps, towards 0.12 eV/Å. Atoms tagged 0 stayed where the potentials put them, and those tagged 2 moved as one body. The undoped stacks' and crystalline oxides' values were calculated beforehand in our DFT code, with the same PAW files. A threshold shift is the vacuum step of a blank, which is the same stack with a layer of HfO₂, less this stack's. The learned potential is poor for open 4f shells, so it melted La in place of Pm, and only the DFT relaxation tells the two apart. There Pm is trivalent, with its 4f electrons held in the core, so their levels are left out of the gap.", "check_against_measurements": "This method missed its check: for six elements, differences between mean shifts were 0.32 V off, where 0.25 was allowed and predicting no change gives 0.44. That supports a large change's direction, and not its size. The other quantities are unchecked. No measured shift was compared for Ge. No measured shift was compared for Pm.", "limits": "There is no silicon channel, gate metal or fixed charge, and the layer was put at the interface by hand. The potentials have no explicit long-range electrostatics. PET-MAD's energies favour large dipoles more than r²SCAN's do, so it probably exaggerates differences between layers. The slab's free faces can set its gap. The melt's height is fixed by an assumed volume for each oxide, which the added thickness mostly repeats.", "note": "This is one small glass. Its step scatters from glass to glass by 0.6 to 1.2 V, depending on the layer, so only the mean of many is a prediction. A state's shares are as our DFT code divides it among the atoms, and another division would give other shares.", "caution": "Some of these results are doubtful; see the notes after them.", "zero_of_the_shifts": "The blank only adds HfO₂ to HfO₂, which should shift nothing, yet its vacuum step lies 0.26 ± 0.05 V from that of the stack with no layer, for an unknown cause. So the zero of these shifts is unsure by about that much, and those from the blank were mostly more negative than the measured ones. This layer's mean shift is negative from the blank and positive from the stack with no layer, so the calculation doesn't show which way it moves a threshold.", "threshold_shift_of_all_cells_V": {"mean": -0.128, "standard_error": 0.075, "cells": 126, "mean_from_the_stack_with_no_layer": 0.147}, "r2SCAN": {"vacuum_step_hafnia_less_silica_eV": -0.652, "slab_gap_eV": 4.198, "highest_filled_state_shares": {"O": 0.95, "Si": 0.01, "Hf": 0.03, "Ge": 0.01, "Pm": 0.01}, "lowest_empty_state_shares": {"O": 0.58, "Si": 0.03, "Hf": 0.14, "Ge": 0.24, "Pm": 0.02}, "threshold_shift_V": -0.743, "largest_force_left_eV_per_angstrom": 0.11, "dopants": {"Ge": {"effective_coordination_number": 3.99, "oxygen_bond_angstrom": 1.766, "share_of_its_oxygens_on_Si": 0.23, "share_of_its_oxygens_on_Hf": 0.64}, "Pm": {"effective_coordination_number": 4.47, "oxygen_bond_angstrom": 2.315, "share_of_its_oxygens_on_Si": 0.5, "share_of_its_oxygens_on_Hf": 0.5}}, "Si_O_Si_bridges": 43, "oxygens_on_one_Si": 10, "O_O_bonds": 0}, "structure_from_the_learned_potentials": {"cell_angstrom": [10.5, 10.5, 29.0], "elements": "O O Si O Si O O O O O Si Si O O O O O O O Si O O Si O O O O O Si O O O O Si O Si O Si O O Si O O O Si O O O Si O Si Si Si Si Si O O O O O O O O O Si Si Si Si O Si O Si O O O Hf O O O O O O O Hf Hf O O O O O Hf Hf O O O O O O Hf Hf O O Hf O Hf O O Hf Hf O Hf Hf O O Hf O Hf O O Hf O O O O O O Hf O Hf O O Hf O O O Hf O Hf Hf O O Hf Hf O O O Ge O O O O O O O Ge O Ge O Pm Ge Ge O Pm O O O Ge", "tags": "11101100100001111100010011001010101110101001101101000000001100000111111121221212111222211121221111211111122112211222122221212222112211121122211211111111111111111111111", "positions_angstrom": [[2.948, 3.6, 11.614], [10.231, 4.583, 9.394], [1.345, 0.662, 9.237], [2.556, 7.418, 8.614], [8.478, 4.142, 13.62], [9.906, 0.272, 12.385], [2.048, 0.667, 7.787], [3.734, 3.728, 5.853], [1.319, 9.61, 9.735], [0.396, 8.59, 7.569], [4.088, 7.032, 8.263], [5.14, 9.681, 6.734], [4.251, 5.845, 7.176], [2.246, 1.39, 10.373], [3.927, 8.198, 16.743], [7.327, 4.311, 12.487], [0.243, 7.246, 9.816], [0.866, 5.384, 11.586], [7.866, 5.01, 7.464], [4.957, 4.532, 6.537], [5.914, 10.472, 7.936], [8.147, 0.024, 9.361], [1.022, 4.642, 8.427], [4.654, 8.32, 7.473], [7.151, 0.378, 13.287], [6.45, 8.839, 10.156], [7.579, 8.41, 7.765], [7.849, 2.363, 8.203], [9.708, 1.825, 12.201], [9.134, 9.117, 5.692], [9.053, 2.648, 13.458], [1.551, 3.405, 7.515], [7.066, 4.341, 9.832], [1.189, 8.236, 8.917], [5.28, 1.872, 14.51], [10.288, 5.834, 10.479], [4.738, 8.212, 12.113], [7.139, 3.821, 8.283], [3.306, 6.148, 11.711], [9.204, 5.132, 5.321], [2.372, 5.015, 11.103], [6.347, 9.361, 5.659], [3.873, 10.435, 6.061], [2.272, 4.957, 9.451], [3.639, 1.628, 14.536], [7.524, 7.031, 5.578], [6.455, 6.467, 11.438], [10.367, 1.318, 8.985], [2.306, 0.413, 6.203], [0.666, 2.524, 12.073], [7.704, 5.474, 5.915], [7.001, 9.549, 8.759], [0.225, 5.644, 5.709], [2.143, 3.384, 5.973], [7.676, 8.526, 6.139], [5.615, 3.677, 7.754], [6.231, 4.824, 5.509], [2.024, 1.841, 5.47], [4.864, 6.832, 9.616], [8.782, 2.147, 10.843], [0.423, 7.21, 5.253], [0.58, 5.734, 7.302], [1.295, 9.807, 5.537], [1.266, 4.502, 5.144], [0.193, 8.676, 5.977], [5.551, 7.629, 10.835], [7.396, 5.211, 11.145], [8.789, 1.533, 9.336], [8.805, 6.01, 11.014], [6.618, 0.849, 14.706], [2.959, 1.464, 13.066], [2.206, 2.176, 11.803], [9.139, 6.875, 22.021], [5.142, 0.186, 17.864], [7.389, 9.627, 23.795], [5.642, 8.338, 23.415], [3.96, 0.347, 20.215], [2.144, 4.355, 21.832], [0.455, 10.362, 20.201], [3.893, 1.945, 23.854], [7.639, 7.647, 13.803], [0.466, 4.016, 16.279], [1.768, 7.904, 18.683], [9.146, 3.096, 23.419], [0.391, 0.511, 22.321], [5.647, 4.346, 21.835], [0.395, 1.945, 23.848], [3.469, 5.265, 16.467], [0.414, 2.975, 19.915], [3.861, 3.062, 20.172], [9.14, 8.339, 23.414], [9.088, 9.735, 19.627], [3.886, 9.629, 23.789], [7.39, 7.187, 23.842], [2.701, 7.701, 14.114], [9.538, 5.326, 13.575], [3.791, 5.619, 20.056], [5.4, 3.177, 18.098], [7.391, 5.756, 22.315], [9.154, 2.843, 16.315], [7.398, 0.294, 20.173], [4.92, 5.883, 14.073], [5.812, 9.513, 19.676], [2.49, 2.926, 17.975], [2.291, 9.555, 19.692], [3.888, 7.189, 23.841], [3.891, 4.384, 23.787], [2.015, 4.061, 19.787], [9.287, 4.085, 19.668], [0.387, 9.63, 23.786], [3.89, 5.758, 22.315], [3.599, 6.783, 18.179], [7.364, 5.178, 20.065], [7.395, 1.943, 23.856], [3.892, 0.511, 22.327], [0.393, 4.386, 23.783], [0.276, 6.601, 18.161], [5.645, 9.597, 21.837], [2.142, 6.877, 22.017], [5.646, 3.093, 23.422], [2.144, 1.625, 22.033], [9.684, 10.406, 17.893], [5.641, 6.871, 22.025], [8.885, 9.335, 15.525], [2.139, 9.601, 21.831], [9.143, 4.35, 21.832], [2.144, 3.097, 23.417], [5.644, 1.622, 22.04], [4.014, 1.776, 18.647], [1.914, 5.386, 18.197], [9.142, 1.626, 22.035], [7.393, 0.508, 22.328], [0.336, 5.548, 20.132], [7.955, 4.307, 15.189], [9.426, 7.864, 18.983], [2.14, 8.341, 23.411], [9.071, 5.486, 18.123], [5.426, 4.456, 19.657], [0.39, 5.76, 22.31], [7.396, 4.383, 23.79], [9.135, 9.6, 21.835], [7.536, 6.864, 18.612], [9.015, 6.796, 14.783], [0.392, 7.19, 23.837], [7.115, 8.981, 18.012], [2.634, 0.121, 17.981], [3.953, 6.944, 13.144], [7.072, 8.011, 20.171], [7.612, 7.143, 16.431], [1.191, 9.484, 15.793], [3.151, 2.981, 15.32], [10.395, 1.42, 15.729], [10.349, 7.944, 13.71], [5.605, 6.022, 18.215], [7.321, 8.918, 16.262], [0.347, 6.962, 16.102], [1.17, 8.02, 14.838], [4.122, 8.359, 19.468], [8.327, 9.202, 12.369], [3.87, 9.916, 16.827], [10.208, 10.312, 16.258], [8.719, 2.873, 18.202], [5.44, 4.389, 15.638], [7.566, 1.669, 15.723], [6.114, 9.911, 15.476], [3.465, 0.258, 15.36], [2.177, 4.004, 16.568]]}, "structure_after_r2SCAN": {"cell_angstrom": [10.5, 10.5, 29.0], "elements": "O O Si O Si O O O O O Si Si O O O O O O O Si O O Si O O O O O Si O O O O Si O Si O Si O O Si O O O Si O O O Si O Si Si Si Si Si O O O O O O O O O Si Si Si Si O Si O Si O O O Hf O O O O O O O Hf Hf O O O O O Hf Hf O O O O O O Hf Hf O O Hf O Hf O O Hf Hf O Hf Hf O O Hf O Hf O O Hf O O O O O O Hf O Hf O O Hf O O O Hf O Hf Hf O O Hf Hf O O O Ge O O O O O O O Ge O Ge O Pm Ge Ge O Pm O O O Ge", "tags": "11101100100001111100010011001010101110101001101101000000001100000111111121221212111222211121221111211111122112211222122221212222112211121122211211111111111111111111111", "positions_angstrom": [[2.899, 3.612, 11.616], [10.23, 4.569, 9.391], [1.296, 0.657, 9.2], [2.556, 7.418, 8.614], [8.199, 4.02, 13.581], [9.887, 0.267, 12.32], [2.048, 0.667, 7.787], [3.734, 3.728, 5.853], [1.304, 9.617, 9.73], [0.396, 8.59, 7.569], [4.088, 7.032, 8.263], [5.14, 9.681, 6.734], [4.251, 5.845, 7.176], [2.15, 1.475, 10.285], [3.6, 8.043, 16.469], [7.152, 4.182, 12.368], [0.219, 7.241, 9.797], [0.842, 5.403, 11.588], [7.866, 5.01, 7.464], [4.957, 4.532, 6.537], [5.914, 10.472, 7.936], [8.133, 0.019, 9.392], [1.022, 4.642, 8.427], [4.654, 8.32, 7.473], [7.004, 0.362, 12.998], [6.489, 8.818, 10.162], [7.579, 8.41, 7.765], [7.849, 2.363, 8.203], [9.671, 1.82, 12.182], [9.134, 9.117, 5.692], [8.942, 2.591, 13.428], [1.551, 3.405, 7.515], [7.036, 4.335, 9.8], [1.189, 8.236, 8.917], [5.168, 1.782, 14.378], [10.26, 5.829, 10.474], [4.703, 8.225, 12.063], [7.139, 3.821, 8.283], [3.325, 6.144, 11.638], [9.204, 5.132, 5.321], [2.348, 5.029, 11.093], [6.347, 9.361, 5.659], [3.873, 10.435, 6.061], [2.261, 4.966, 9.444], [3.531, 1.541, 14.352], [7.524, 7.031, 5.578], [6.405, 6.425, 11.423], [10.32, 1.28, 8.899], [2.306, 0.413, 6.203], [0.611, 2.555, 12.082], [7.704, 5.474, 5.915], [7.001, 9.549, 8.759], [0.225, 5.644, 5.709], [2.143, 3.384, 5.973], [7.676, 8.526, 6.139], [5.615, 3.677, 7.754], [6.231, 4.824, 5.509], [2.024, 1.841, 5.47], [4.9, 6.837, 9.584], [8.786, 2.168, 10.806], [0.423, 7.21, 5.253], [0.58, 5.734, 7.302], [1.295, 9.807, 5.537], [1.266, 4.502, 5.144], [0.193, 8.676, 5.977], [5.546, 7.616, 10.831], [7.343, 5.183, 11.118], [8.775, 1.534, 9.32], [8.767, 5.962, 10.996], [6.466, 0.698, 14.456], [2.915, 1.361, 12.871], [2.132, 2.198, 11.733], [8.808, 6.684, 21.714], [4.821, -0.003, 17.579], [7.059, 9.436, 23.487], [5.311, 8.147, 23.108], [3.628, 0.173, 19.915], [1.813, 4.164, 21.524], [0.122, 10.155, 19.91], [3.562, 1.754, 23.546], [7.482, 7.757, 13.476], [0.195, 3.885, 15.996], [1.457, 7.707, 18.412], [8.815, 2.905, 23.112], [0.06, 0.32, 22.013], [5.316, 4.155, 21.527], [0.064, 1.754, 23.541], [3.161, 5.167, 16.192], [0.102, 2.802, 19.621], [3.565, 2.881, 19.867], [8.809, 8.148, 23.106], [8.741, 9.546, 19.328], [3.556, 9.438, 23.482], [7.06, 6.996, 23.534], [2.551, 7.703, 13.875], [9.224, 5.233, 13.578], [3.49, 5.442, 19.74], [5.076, 3.021, 17.767], [7.06, 5.564, 22.007], [8.926, 2.641, 16.085], [7.058, 0.123, 19.88], [4.866, 5.913, 14.042], [5.483, 9.342, 19.376], [2.186, 2.753, 17.661], [1.958, 9.368, 19.407], [3.558, 6.998, 23.533], [3.56, 4.193, 23.479], [1.694, 3.87, 19.486], [8.967, 3.922, 19.376], [0.056, 9.439, 23.478], [3.559, 5.567, 22.007], [3.276, 6.615, 17.89], [7.044, 5.016, 19.76], [7.064, 1.752, 23.548], [3.561, 0.32, 22.02], [0.062, 4.194, 23.475], [-0.031, 6.416, 17.844], [5.314, 9.406, 21.529], [1.811, 6.686, 21.71], [5.315, 2.902, 23.114], [1.813, 1.434, 21.725], [9.374, 10.29, 17.638], [5.31, 6.68, 21.717], [8.734, 9.161, 15.322], [1.808, 9.41, 21.524], [8.813, 4.159, 21.524], [1.813, 2.906, 23.11], [5.314, 1.431, 21.732], [3.699, 1.609, 18.34], [1.602, 5.197, 17.907], [8.811, 1.434, 21.728], [7.062, 0.317, 22.02], [0.019, 5.373, 19.821], [7.54, 3.985, 15.074], [9.119, 7.694, 18.638], [1.809, 8.15, 23.103], [8.763, 5.307, 17.808], [5.118, 4.284, 19.344], [0.06, 5.569, 22.002], [7.065, 4.192, 23.482], [8.804, 9.409, 21.527], [7.24, 6.701, 18.279], [8.805, 6.905, 14.506], [0.061, 6.998, 23.529], [6.833, 8.845, 17.724], [2.287, -0.04, 17.716], [3.92, 6.953, 13.084], [6.762, 7.835, 19.848], [7.379, 7.042, 16.116], [1.018, 9.345, 15.616], [3.025, 2.917, 15.08], [10.28, 1.286, 15.534], [10.219, 7.931, 13.412], [5.314, 5.816, 17.854], [7.1, 8.83, 15.986], [0.159, 6.849, 15.807], [1.009, 7.931, 14.59], [3.807, 8.185, 19.176], [8.271, 9.296, 12.136], [3.51, 9.75, 16.577], [10.031, 10.188, 16.054], [8.401, 2.692, 17.954], [5.144, 4.264, 15.506], [7.483, 1.31, 15.535], [5.907, 9.751, 15.124], [3.257, 0.184, 15.145], [1.903, 3.883, 16.286]]}, "notes_on_the_results": {"known_limit": "Where our DFT code holds a lanthanide's 4f shell in the core, it uses pslibrary's PAW files with an added f projector. That projector was set by agreement with VASP, so a repeat in VASP isn't wholly independent. "}, "run_times": ["melt and quench of 2 cells with the learned potential PET-MAD, 64 runs (167 atoms): 2,065 to 4,726 s each on 4 vCPUs (AMD EPYC, Intel Xeon).", "r²SCAN relaxation in our DFT code, 127 runs (167 atoms): 105 to 1,175 s each on 16 vCPUs (AMD EPYC, Intel Xeon).", "HSE06 single point in our DFT code, 4 runs (167 atoms): 451 to 855 s each on 16 vCPUs (AMD EPYC)."]}